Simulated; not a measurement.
{"step": "CH3F* → CH3* + F*", "face": "TiN(100)", "about": "Part of a network of reactions for the thermal atomic layer deposition of TiN on itself. The slab was cut from the crystal at rev-vdW-DF2's lattice (a = 4.230 Å), and is 6.4 Å thick, with its lowest 50% of atoms held and N and Ti outermost. In rev-vdW-DF2 it had the lowest surface energy of 6 endings with the film's own formula, of 6 low-index faces that aren't polar, each in its smallest cell. In rev-vdW-DF2's tests of this slab with Cl, CO and an adatom, a finer k-mesh than the energies' moved an energy of adsorption by up to 0.03 eV (1.4%), a wider cell (where the site was the same) by 0.010 eV (0.5%), and more held layers by 0.12 eV (6.2%), where the percentages are of those energies' mean size. Its low work function can bring the program's warning of density in the vacuum, but 7.5 Å more vacuum moved the energies of NH₃, NH₂ and Br by under 0.001 eV (0.1% of their binding). Vibrations are taken on a rigid slab, so by the reduced mass the stretch of a bond to one of its N, other than H's, can be a quarter or more too low.", "method": "Plane-wave PAW DFT in our DFT code. rev-vdW-DF2 made the structures and vibrations, from starts that learned potentials proposed, and r²SCAN+rVV10, optB88-vdW and RPBE are single points on those structures. optB88-vdW is close kin to rev-vdW-DF2, so their agreement shows little, and RPBE has no dispersion, so it binds large fragments too weakly. A star marks what is adsorbed. Each fragment is alone in its cell on a clean face, where a film that grows is crowded and rough. Energies are electronic, with no zero-point energy unless they say so. The slab is Ti48N48, with its lowest 48 atoms held, in a cell of 1.07 nm² by 25 Å, with a dipole correction. Its k-mesh is 2×2 shifted for structures and 3×3 for energies, which are extrapolated from a Gaussian smearing of 0.2 eV. Each energy had a search for lower electronic states. rev-vdW-DF2's also tested for a magnet, and the other methods have spin only where it found one. Wavenumbers are with the slab held still, so by the reduced mass the stretch of a bond to one of its atoms is too low, by up to about half where that atom is much the lighter. Reactants and products are each at their lowest found, and apart, from runs that aren't among those timed here. Free molecules and solids were relaxed in rev-vdW-DF2 too, in cells and meshes of their own, and each method has one cutoff for them and the slab. Atoms count as bonded within 1.22 times the sum of their covalent radii plus 0.1 Å, and hollows of different stacking aren't told apart.", "search": "The learned potential PET-MAD began 18 scans and 40 guesses with the bonds half made, and refined the lowest, which it also tried at 24 other places. Another learned potential climbed from 32 copies of the lowest tops. DFT tried 3 of the lowest paths, and a lower one may exist. Moves between sites and conformers are taken to be faster than the step. One calculator jumped between all these structures, which is the likely cause of any warning on its trajectory's energy.", "known_errors": ["Against 15 barriers of small molecules on Ru, Rh, Ir and NiAl, derived from measurements (three are those of functionals that match molecular beams, one of them RPBE), the mean absolute error was 0.41 eV (46% of the mean size) in rev-vdW-DF2, 0.50 (55%) in r²SCAN+rVV10, 0.35 (39%) in optB88-vdW and 0.16 (18%) in RPBE. On average rev-vdW-DF2 put the 7 from the gas 0.56 eV (77%) too low, the 5 splittings on the surface 0.29 eV (31%) too low and the 3 recombinations 0.28 eV (22%) too high. In rev-vdW-DF2, 29 differences between them of over 0.2 eV (0.87 on average) were 58% off, and 86% had the right sign. So rev-vdW-DF2 missed our pass mark (0.2 eV and 25%, with differences under 50% off and 85% right in sign). RPBE met it. Trends between faces are barely tested. No measured case had a halogen, a precursor or a large ligand, or was on Mo or a silicide.", "A random 162 steps were searched again on PET-MAD alone, about three times as hard and from another seed. In rev-vdW-DF2 its top was over 0.1 eV lower (about 14% of a typical barrier) in 24, and that much higher in 11. Only 10 of the lower ones were converged saddles that lead to the products, and those were at most 0.5 eV lower.", "As a test of the program alone, VASP made r²SCAN+rVV10 single points on the same structures for 1099 steps of smaller fragments without spin. Its barriers differed from our DFT code's by a mean 0.004 eV (0.6% of their mean size), and by at most 0.03."], "outcome": "The top is a saddle that was converged on DFT's forces, with a negative curvature along its mode. DFT relaxations from its two sides gave the structures before and after it. Those could stop at 0.05 eV/Å, so either may be a shelf and no true minimum.", "top_above_the_reactants_eV": {"rev-vdW-DF2": 0.66, "r²SCAN+rVV10": 0.62, "optB88-vdW": 0.6, "RPBE": 0.63, "range": "0.06 eV, 10% of their mean size (0.06 eV without RPBE)"}, "top_above_the_free_molecule_eV": {"rev-vdW-DF2": 0.28, "r²SCAN+rVV10": 0.13, "optB88-vdW": 0.15, "RPBE": 0.7, "range": "0.57 eV, 181% of their mean size (0.15 eV without RPBE)", "signs": "agree"}, "reaction_energy_eV": {"rev-vdW-DF2": -1.72, "r²SCAN+rVV10": -2.09, "optB88-vdW": -1.85, "RPBE": -1.82, "range": "0.37 eV, 20% of their mean size (0.37 eV without RPBE)", "signs": "agree"}, "rates": {"about": "By transition-state theory, at kT/h over the highest in free energy of the top and the two sides, with no tunnelling, diffusion or count of equivalent paths. Where two fragments meet, a constant is per site, and is to be multiplied by both coverages. The adsorbate's atoms vibrate harmonically on a rigid slab, with imaginary modes and those under 50 cm⁻¹ raised to that, which understates the entropy of what is loosely bound.", "°C": [200, 300, 400], "forward": {"rev-vdW-DF2_zero_point_change_to_the_top_eV": -0.12, "rev-vdW-DF2_prefactor_over_the_top_at_300_°C_per_s": "5.6e+12", "log10_rate_constant_per_s": {"rev-vdW-DF2": [6.9, 8.0, 8.8], "r²SCAN+rVV10": [7.3, 8.3, 9.0], "optB88-vdW": [7.5, 8.5, 9.2], "RPBE": [7.2, 8.2, 9.0], "range": [0.6, 0.5, 0.4], "range_without_RPBE": [0.6, 0.5, 0.4]}}, "backward": {"rev-vdW-DF2_zero_point_change_to_the_top_eV": 0.0, "rev-vdW-DF2_prefactor_over_the_top_at_300_°C_per_s": "1.5e+13", "log10_rate_constant_per_s": {"rev-vdW-DF2": [-12.2, -7.8, -4.6], "r²SCAN+rVV10": [-15.8, -10.7, -7.1], "optB88-vdW": [-13.0, -8.4, -5.1], "RPBE": [-13.0, -8.4, -5.1], "range": [3.6, 2.9, 2.5], "range_without_RPBE": [3.6, 2.9, 2.5]}}, "from_the_gas": {"about": "Of an ideal gas that is trapped at every collision, and then either leaves or takes this step, on 15 sites a nm².", "collisions_per_site_and_s_at_10_Pa": [14000.0, 13000.0, 12000.0], "log10_chance_per_collision": {"rev-vdW-DF2": [-4.6, -4.0, -3.5], "r²SCAN+rVV10": [-3.0, -2.7, -2.4], "optB88-vdW": [-3.2, -2.8, -2.5], "RPBE": [-9.0, -7.7, -6.7], "range": [6.0, 5.0, 4.3], "range_without_RPBE": [1.6, 1.3, 1.1]}}}, "in_rev-vdW-DF2": {"apart": {"CH3F*": "F to 1 Ti", "CH3*": "C to 1 Ti", "F*": "F to 1 Ti"}, "along_the_path": {"before": {"eV_against_the_top_on_the_structures_mesh": -0.65, "parting_C1–F5_Å": 1.42, "bonded": "F to 1 Ti"}, "top": {"eV_against_the_top_on_the_structures_mesh": 0.0, "parting_C1–F5_Å": 1.85, "bonded": "F to 1 Ti"}, "after": {"eV_against_the_top_on_the_structures_mesh": -2.19, "parting_C1–F5_Å": 3.27, "bonded": "C to 1 Ti; F to 1 Ti"}}, "at_the_top": {"bonds_to_the_slab_Å": {"F5–Ti(s)": [2.03]}, "own_bonds_Å": {"C1–H2": 1.09, "C1–H3": 1.09, "C1–H4": 1.09}, "bader_charge_e": -0.39, "bader_charges_e": {"C1": 0.1, "H2": 0.05, "H3": 0.06, "H4": 0.05, "F5": -0.64}, "work_function_eV": {"clean": 3.17, "with_it": 3.2}, "d_band_centre_of_the_bonded_atoms_when_clean_eV": 0.79, "moment_of_the_cell_μB": 0.55, "largest_move_of_a_slab_atom_Å": 0.15, "wavenumbers_cm-1": "478i 58 83 96 125 150 303 669 679 957 1375 1382 3022 3181 3194", "structure_Å": "C1 0.00 0.00 3.15; H2 -1.03 0.16 2.84; H3 0.32 0.43 4.09; H4 0.50 -0.90 2.81; F5 0.82 1.22 2.03; Ti(s) 0.78 1.17 0.00"}}, "notes": ["No barrier was sought between the gas and its adsorbed state."], "run_times": ["a search for a fragment's poses with the learned potential PET-MAD (101 atoms): 192 s on 16 vCPUs (Intel Xeon).", "a search for a step's saddles with the learned potential PET-MAD (101 atoms): 1,052 s on 16 vCPUs (AMD EPYC).", "rev-vdW-DF2 search for a saddle and its ends in our DFT code, with the learned potential PET-MAD choosing the steps, 2 runs (101 atoms): 925 to 1,572 s each on 16 vCPUs (AMD EPYC).", "rev-vdW-DF2 relaxation of a slab in our DFT code (96 atoms): 72 s on 16 vCPUs (Intel Xeon).", "rev-vdW-DF2 single point on a slab in our DFT code, with a search for lower electronic states, 3 runs (96 to 101 atoms): 53 to 559 s each on 16 vCPUs (AMD EPYC, Intel Xeon).", "r²SCAN+rVV10 single point on a slab in our DFT code, with a search for lower electronic states (96 atoms): 141 s on 16 vCPUs (AMD EPYC).", "optB88-vdW single point on a slab in our DFT code, with a search for lower electronic states (96 atoms): 53 s on 16 vCPUs (AMD EPYC).", "RPBE single point on a slab in our DFT code, with a search for lower electronic states (96 atoms): 125 s on 16 vCPUs (Intel Xeon).", "searches for saddles and their ends with a learned potential, and not DFT (101 atoms): 74 s on one shared H100.", "r²SCAN+rVV10 single point on a slab in our DFT code, with a search for lower electronic states, 2 runs (101 atoms): 215 to 423 s each on 32 vCPUs (AMD EPYC, Intel Xeon).", "optB88-vdW single point on a slab in our DFT code, with a search for lower electronic states, 2 runs (101 atoms): 397 to 610 s each on 32 vCPUs (AMD EPYC, Intel Xeon).", "RPBE single point on a slab in our DFT code, with a search for lower electronic states, 2 runs (101 atoms): 184 to 230 s each on 32 vCPUs (AMD EPYC, Intel Xeon).", "rev-vdW-DF2 force constants of an adsorbate by finite differences in our DFT code, 2 runs (101 atoms): 429 to 1,222 s each on 16 vCPUs (AMD EPYC).", "rev-vdW-DF2 single point on a slab in our DFT code, with a search for lower electronic states (101 atoms): 243 s on 32 vCPUs (AMD EPYC)."]}